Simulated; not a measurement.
{"formula": "Zr4O5N2", "space_group": "I4cm", "property": "piezoelectric response", "method": {"name": "r²SCAN, from the Berry phases and stresses of strained cells, the Born charges and the vibrations at Γ, at 0 K", "program": "dft", "known_error": "In our tests of r²SCAN on three crystals like wurtzite, d₃₃ was 2 to 20% from the measured one, and a soft crystal's coefficients, or those whose electrons' and atoms' parts largely cancel, can be much further off."}, "notes": ["The coefficients are the independent ones of one domain, in Voigt's notation, with x along a and y in the plane of a and b. e is for a held strain, and d for a free crystal. Both change sign in the inverted crystal.", "The remaining notes are on the crystal's structure and ground state.", "The gap in r²SCAN is typically 20 to 30% too narrow, by our tests."], "caution": "Some of these results are doubtful; see the notes after them.", "values": {"largest_longitudinal_e_C_per_m2": 0.21, "largest_longitudinal_d_pC_per_N": 0.9, "largest_shear_d_pC_per_N": 2.3, "size_of_hydrostatic_d_pC_per_N": 0.3, "largest_longitudinal_g_mV_m_per_N": 3.9, "largest_thickness_coupling_k2_percent": 0.1, "largest_shear_thickness_coupling_k2_percent": 0.2, "largest_clamped_film_e31f_C_per_m2": 0.26, "largest_harvesting_figure_GPa": 0.28, "e_C_per_m2": {"e15": 0.21, "e31": 0.11, "e33": -0.01}, "d_pC_per_N": {"d15": 2.3, "d31": 0.2, "d33": -0.1}, "elastic_constants_GPa": {"C11": 439, "C12": 130, "C13": 123, "C33": 427, "C44": 92.7, "C66": 98.6}}, "structure": {"cell": {"a": 10.21, "c": 10.089}, "sites": [["Zr", "4a", 0, 0, 0], ["Zr", "4b", 0.5, 0, 0.0346], ["Zr", "8c", 0.229, 0.729, 0.0233], ["Zr", "16d", 0.0297, 0.2443, 0.2508], ["O", "8c", 0.122, 0.622, 0.1802], ["O", "16d", 0.1036, 0.137, 0.6262], ["O", "16d", 0.1169, 0.1495, 0.8808], ["N", "8c", 0.1105, 0.6105, 0.8914], ["N", "8c", 0.1365, 0.6365, 0.6127]], "relaxed_in": "r²SCAN", "starting_structure": "a calculated one from the Materials Project"}, "ground_state": {"method": "r²SCAN", "program": "dft", "energy_above_hull_meV_per_atom": 1, "magnetic_order": "none"}, "notes_on_the_results": {"notes": ["The longitudinal e is largest in size along any direction 55° from c, at +0.21 C/m². Of that, −0.03 comes from the electrons with the atoms held, and +0.24 from the atoms' shifts, to which the vibration at 325 cm⁻¹ (69% O and 26% Zr, by kinetic energy) gives +0.18.", "A plate's most nearly longitudinal thickness vibration has a coupling k² of up to 0.1%, with the plate's normal along (x, y, z) = (0.57, 0.57, 0.59). Along it, the static permittivity with the cell held is 26.9, and the stiffness against stretching is 355 GPa. A shear thickness vibration's k² is up to 0.2%, with the normal along any direction normal to c. Its motion is along (x, y, z) = (0.00, 0.00, 1.00) if the normal lies along x, with an e of 0.21 C/m² in size and a stiffness at zero field of 92.7 GPa. The static permittivity along that normal is 27.7.", "In a film that its substrate holds in the plane, the transverse coefficient e₃₁,f, which is the charge on its faces for a stretch in the plane, is up to 0.26 C/m² in size, with the film's normal along any direction 62° from c. With that normal, e₃₁,f is −0.26 C/m² for a stretch along (x, y, z) = (−0.48, 0.00, 0.88) if the normal lies between x and z, against −0.02 for one across that. Of the −0.26, +0.03 comes from the electrons with the atoms held, and −0.29 from the atoms' shifts, to which the vibration at 280 cm⁻¹ (53% O and 42% Zr, by kinetic energy) gives −0.16. The harvesting figure e₃₁,f²/ε is up to 0.28 GPa, with the normal along any direction 61° from c, where the film's relative permittivity is 27.2.", "In size, the largest longitudinal d is 0.9 pC/N, along any direction 56° from c. The largest voltage coefficient g of a plate with electrodes on its faces, which is d over the free crystal's permittivity, both along its normal, is 3.9 mV m/N, along any direction 55° from c. The largest shear coefficient of any cut is 2.3 pC/N in size, with the field along any direction normal to c, and the shear in a plane that contains the field. The hydrostatic coefficient, which is the polarisation that an equal pressure on all sides gives, is 0.3 pC/N in size. For a field along the polar axis, in whichever sense gives the larger result, the least of the three principal strain coefficients is −0.1 pC/N. That is no further from zero than its error of 0.8 pC/N, so its sign isn't settled.", "The remaining notes are on the crystal's structure and ground state.", "Learned potentials relaxed some other structures of this formula and put them higher, and DFT didn't calculate them, so one may still be lower."]}, "run_times": {"this_property": ["r²SCAN DFPT Γ-point phonons, permittivity and Born charges with their ground state (44 atoms, 3×3×3 k-mesh, further k-points of its own for the field's response): 6.0 min on 4 vCPUs (AMD EPYC 9R45).", "r²SCAN single point with Berry-phase polarisation, 3 runs (44 atoms, 3×3×3 k-mesh): 38 to 75 s each on 4 vCPUs (Intel Xeon), summing to 2.8 min.", "r²SCAN single point with Berry-phase polarisation, 2 runs (44 atoms, 3×3×3 k-mesh): 16 to 18 s each on 16 vCPUs.", "Together these used 44 vCPU-minutes."]}}